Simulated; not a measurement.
{"formula": "Ga2Te3", "space_group": "Cc", "property": "orbital make-up of the electronic states", "method": {"name": "r²SCAN+rVV10, with Löwdin's projections of the states", "program": "our DFT code", "known_error": "In our tests on 61 crystals, our DFT code and VASP agreed within 0.05 eV on a centre and 1 point on a share nine times in ten, but another choice of orbitals often changes a share by 10 to 60% of itself, and typically moves a centre by 0.1 eV, or by 0.3 for an early metal's d and 0.7 for a metal's p."}, "notes": ["Our DFT code projects the states on free atoms' orbitals, made orthogonal by Löwdin's method, and our own script averages over energy, so counts and shares are approximate.", "A shell's centre is the mean energy of the middle 80% of its filled states, over all its element's atoms, and its marks are the means around their 10% and 90% points. Its count includes its share of the bonds, so a formally empty shell has one too.", "Energies are from the valence-band top, and states are counted down to −17 eV. A shell may have gaps between its marks, so its centre is a mean and needn't be a level. Weight in a distant band can pull a mark far out, and the centre too.", "The shares of the highest filled and the lowest empty state are means over any states that are degenerate with them. Those within 0.3 eV can differ, since a flatter band nearby can outweigh that state.", "The rest of the states lies in shells that aren't named, such as most elements' outer s, or in no orbital, as between the atoms.", "These states are calculated without spin–orbit coupling, which would split Te 5p.", "The remaining notes are on the crystal's structure and ground state.", "Without spin–orbit coupling, a narrow gap in r²SCAN+rVV10 of a compound of Sb, Te, Hg or Tl can be too wide as well as too narrow.", "With spin–orbit coupling a gap in r²SCAN+rVV10 is usually too narrow, so it needn't be nearer the real one than the gap without."], "structure": {"cell": {"a": 7.231, "b": 12.634, "c": 7.21, "beta": 108.83}, "sites": [["Ga", "4a", 0, 0.0866, 0], ["Ga", "4a", 0.0283, 0.2497, 0.5032], ["Te", "4a", 0.1275, 0.4176, 0.3581], ["Te", "4a", 0.1384, 0.2637, 0.8915], ["Te", "4a", 0.1697, 0.0772, 0.3873]], "relaxed_in": "r²SCAN+rVV10", "starting_structure": "a calculated one from the Materials Project"}, "values": {"filled_shells": {"Ga 4s": {"electrons_per_atom": 1.2, "centre_eV": -7.27, "lower_mark_eV": -12.1, "upper_mark_eV": -4.3}, "Ga 4p": {"electrons_per_atom": 1.9, "centre_eV": null, "lower_mark_eV": null, "upper_mark_eV": -1.7}, "Te 5s": {"electrons_per_atom": 1.7, "centre_eV": -11.17, "lower_mark_eV": -12.5, "upper_mark_eV": -6.1}, "Te 5p": {"electrons_per_atom": 4.2, "centre_eV": -2.74, "lower_mark_eV": -5.9, "upper_mark_eV": -0.8}}, "shares_within_0.3_eV_of_the_valence_band_top_percent": {"Te 5p": 92, "Ga 4p": 4, "Te 5s": 1, "Ga 4s": 1, "the rest": 2}, "shares_within_0.3_eV_of_the_conduction_band_bottom_percent": {"Te 5p": 43, "Ga 4s": 34, "Ga 4p": 11, "Te 5s": 5, "the rest": 7}, "shares_of_the_highest_filled_state_percent": {"Te 5p": 96, "Ga 4p": 1, "Te 5s": 1, "the rest": 2}, "shares_of_the_lowest_empty_state_percent": {"Ga 4s": 36, "Te 5p": 35, "Ga 4p": 16, "Te 5s": 8, "the rest": 5}}, "ground_state": {"method": "r²SCAN+rVV10", "program": "our DFT code", "energy_above_hull_meV_per_atom": 0, "magnetic_order": "none"}, "notes_on_the_results": {"notes": ["Part of Ga 4p lies far down, among the s bands, which pull its lower mark down to −11.7 eV, and can pull its centre too, which comes out at −4.91 eV, so neither is given as a value."]}, "run_times": {"this_property": ["Our DFT code, r²SCAN+rVV10 single point with density of states (10 atoms, 4×4×4 k-mesh, 648-point k-mesh for the density of states): 45 s on 16 vCPUs (AMD EPYC)."]}}